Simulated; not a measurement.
{"formula": "SrZr(PO4)2", "space_group": "P-1", "property": "elastic stiffness", "method": {"name": "r²SCAN, from the stresses under strains of about 1% with the atoms relaxed, at 0 K", "program": "dft", "known_error": "In our tests of r²SCAN on semiconductors and insulators without moments, the bulk modulus was typically 6% from the measured one (167 crystals), and the shear modulus 4%, mostly too high (57)."}, "notes": ["The constants are the independent ones, in Voigt's notation, with x along a and y in the plane of a and b.", "The first three moduli are a polycrystal's, as Hill's means of Reuss's and Voigt's bounds, and they give the sound speeds and the Debye temperature. The hydrostatic bulk modulus is a single crystal's, in the limit of zero pressure. The minimum conductivity is Cahill's estimate of what vibrations alone would carry in the same solid fully disordered, at high temperature, and isn't the crystal's.", "An elastically stable crystal can still have unstable vibrations.", "The remaining notes are on the crystal's structure and ground state.", "The gap in r²SCAN is typically 20 to 30% too narrow, by our tests."], "values": {"bulk_modulus_GPa": 71.1, "shear_modulus_GPa": 47.2, "young_modulus_GPa": 116, "poisson_ratio": 0.23, "elastically_stable": true, "elastic_constants_GPa": {"C11": 183, "C12": 66.0, "C13": 39.6, "C22": 128, "C23": 31.2, "C33": 110, "C44": 39.5, "C55": 48.8, "C66": 69.2, "C14": -13.1, "C15": -1.4, "C16": 16.5, "C24": -9.1, "C25": -3.7, "C26": 10.1, "C34": -14.0, "C35": 19.9, "C36": -0.1, "C45": 2.0, "C46": -7.5, "C56": -12.8}, "density_g_per_cm3": 3.91, "hydrostatic_bulk_modulus_GPa": 65.0, "bulk_modulus_bounds_GPa": [65.0, 77.2], "shear_modulus_bounds_GPa": [43.9, 50.5], "universal_anisotropy_index": 0.93, "bulk_over_shear_modulus": 1.51, "young_moduli_along_x_y_z_GPa": [141, 101, 86.5], "linear_compressibilities_along_x_y_z_per_TPa": [2.37, 4.96, 8.05], "longitudinal_sound_speed_km_per_s": 5.86, "transverse_sound_speed_km_per_s": 3.48, "mean_sound_speed_km_per_s": 3.85, "debye_temperature_K": 487, "minimum_lattice_thermal_conductivity_W_per_m_K": 1.3}, "structure": {"cell": {"a": 5.143, "b": 7.753, "c": 7.911, "alpha": 92.6, "beta": 95.97, "gamma": 90.35}, "sites": [["Sr", "2i", 0.1988, 0.0241, 0.2705], ["Zr", "2i", 0.1614, 0.5268, 0.2224], ["P", "2i", 0.2847, 0.2492, 0.872], ["P", "2i", 0.2995, 0.7098, 0.6251], ["O", "2i", 0.0617, 0.6858, 0.7281], ["O", "2i", 0.0878, 0.2574, 0.7091], ["O", "2i", 0.192, 0.4175, 0.9663], ["O", "2i", 0.2387, 0.0872, 0.961], ["O", "2i", 0.2697, 0.5803, 0.4732], ["O", "2i", 0.3105, 0.8971, 0.5778], ["O", "2i", 0.4301, 0.7266, 0.1679], ["O", "2i", 0.4518, 0.3335, 0.2594]], "relaxed_in": "r²SCAN", "starting_structure": "a calculated one from the Materials Project"}, "ground_state": {"method": "r²SCAN", "program": "dft", "energy_above_hull_meV_per_atom": 5, "magnetic_order": "none"}, "run_times": {"this_property": ["r²SCAN relaxation in a fixed cell for the elastic constants, 10 runs (24 atoms, 60 k-points): from 39 s (4 steps) to 2.0 min (6 steps) on 4 vCPUs, summing to 13 min.", "r²SCAN relaxation in a fixed cell for the elastic constants, 3 runs (24 atoms, 60 k-points, 6 steps): 17 s to 1.7 min each on 16 vCPUs, summing to 2.4 min.", "Together these used 89 vCPU-minutes."]}}